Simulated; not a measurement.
{"series": "Si2H6* → SiH3SiH2* + H* on Mo(110)", "what_changes": "the layer that covers the face", "about": "These values are gathered from the members' own records, and the series may have further members that aren't given here. A pair of members is compared in the methods that have both. The methods disagree on it if two put it in opposite orders, each by more than any stated margin, and it's otherwise too close to tell if one is within that margin. Signs are counted likewise. A percentage is null where the mean size is within the margin. Agreement between methods doesn't show that they're right.", "quantities": [{"quantity": "the top above the free molecule, in eV", "methods_and_checks": ["Plane-wave PAW DFT. rev-vdW-DF2 made the structures and vibrations, from starts that learned potentials proposed, and r²SCAN+rVV10, optB88-vdW and RPBE are single points on those structures. optB88-vdW is close kin to rev-vdW-DF2, so their agreement shows little. RPBE has no dispersion, so it binds large fragments too weakly, to the slab and to each other. A star marks what is adsorbed. Energies are electronic, with no zero-point energy unless they say so. PET-MAD ran with D3 dispersion. A covered cell keeps its whole layer, and no barrier to getting through that is counted. Against 15 barriers of small molecules on Ru, Rh, Ir and NiAl, derived from measurements (three are those of functionals that match molecular beams, one of them RPBE), the mean absolute error was 0.41 eV (46% of the mean size) in rev-vdW-DF2, 0.50 (55%) in r²SCAN+rVV10, 0.35 (39%) in optB88-vdW and 0.16 (18%) in RPBE. On average rev-vdW-DF2 put the 7 from the gas 0.56 eV (77%) too low, the 5 splittings on the surface 0.29 eV (31%) too low and the 3 recombinations 0.28 eV (22%) too high. In rev-vdW-DF2, 29 differences between them of over 0.2 eV (0.87 on average) were 58% off, and 86% had the right sign. So rev-vdW-DF2 missed our pass mark (0.2 eV and 25%, with differences under 50% off and 85% right in sign). RPBE met it. Trends between faces are barely tested. No measured case had a halogen, a precursor or a large ligand, or was on Mo or a silicide. That check is of clean faces. Among spectators only two values were checked, water's binding among O on Ru and CO's barrier to burning among O on Rh (with 0.44 of a layer, against the measured 0.5), and the mean absolute error was 0.18 eV (20% of the mean size) in rev-vdW-DF2, 0.33 (37%) in r²SCAN+rVV10, 0.18 (21%) in optB88-vdW and 0.27 (30%) in RPBE. These are too few for a pass."], "members": [{"member": "(CH3)3CN*, 3 in the cell, or 1.7 a nm²", "note": "The saddle's mode hardly changes the reacting Si–H distance, so it's mainly another motion, such as a turn, a slide or an approach to the slab. Its own record lists doubts.", "rev-vdW-DF2": -0.25, "r²SCAN+rVV10": -0.31, "optB88-vdW": -0.36, "RPBE": 0.59}, {"member": "acac*, 4 in the cell, or 2.3 a nm² (acac is acetylacetonate, C5H7O2)", "note": "Its own record lists doubts. ", "r²SCAN+rVV10": -2.04, "optB88-vdW": -1.31, "RPBE": -0.11}, {"member": "N(CH3)2*, 3 in the cell, or 2.7 a nm²", "note": "In DFT a rough band between a minimum of the reactants and one of the products showed no saddle above both, so the top is the highest minimum on it. Its own record lists doubts.", "rev-vdW-DF2": -0.24, "r²SCAN+rVV10": -0.24, "optB88-vdW": -0.33, "RPBE": 0.13}, {"member": "(CH3)3CN*, 5 in the cell, or 2.9 a nm²", "note": "The saddle's mode hardly changes the reacting Si–H distance, so it's mainly another motion, such as a turn, a slide or an approach to the slab. Its own record lists doubts.", "rev-vdW-DF2": -0.05, "r²SCAN+rVV10": -0.07, "optB88-vdW": -0.18, "RPBE": 0.99}, {"member": "Br*, 4 in the cell, or 3.6 a nm²", "note": "Its own record lists doubts.", "rev-vdW-DF2": -3.78, "r²SCAN+rVV10": -4.3, "optB88-vdW": -3.43, "RPBE": -2.51}, {"member": "N(CH3)2*, 5 in the cell, or 4.5 a nm²", "note": "The saddle's mode hardly changes the reacting Si–H distance, so it's mainly another motion, such as a turn, a slide or an approach to the slab. Its own record lists doubts.", "rev-vdW-DF2": 0.59, "r²SCAN+rVV10": 0.51, "optB88-vdW": 0.51, "RPBE": 1.87}, {"member": "Cl*, 6 in the cell, or 5.3 a nm²", "note": "Its own record lists doubts.", "rev-vdW-DF2": -2.62, "r²SCAN+rVV10": -3.03, "optB88-vdW": -2.3, "RPBE": -1.2}, {"member": "Br*, 7 in the cell, or 6.2 a nm²", "note": "On the lowest proposed path DFT found no saddle, and its start relaxed straight to the products. Its own record lists doubts. ", "r²SCAN+rVV10": -0.99, "optB88-vdW": -0.67, "RPBE": 0.38}, {"member": "I*, 7 in the cell, or 6.2 a nm²", "note": "The saddle's mode hardly changes the reacting Si–H distance, so it's mainly another motion, such as a turn, a slide or an approach to the slab. Its own record lists doubts.", "rev-vdW-DF2": -0.24, "r²SCAN+rVV10": -0.25, "optB88-vdW": -0.26, "RPBE": 0.89}, {"member": "F*, 8 in the cell, or 7.1 a nm²", "note": "Its own record lists doubts. ", "rev-vdW-DF2": -3.39, "r²SCAN+rVV10": -4.19, "optB88-vdW": -2.95, "RPBE": -1.99}, {"member": "O*, 9 in the cell, or 8.0 a nm²", "note": "Its own record lists doubts. ", "rev-vdW-DF2": -2.29, "r²SCAN+rVV10": -2.64, "optB88-vdW": -1.85, "RPBE": -1.02}, {"member": "Cl*, 10 in the cell, or 8.9 a nm²", "note": "On the lowest proposed path DFT found no saddle, and its start relaxed straight to the products. Its own record lists doubts. ", "rev-vdW-DF2": 0.27, "r²SCAN+rVV10": 0.13, "optB88-vdW": 0.44, "RPBE": 1.67}, {"member": "F*, 12 in the cell, or 10.7 a nm²", "note": "Its own record lists doubts. ", "rev-vdW-DF2": -0.54, "r²SCAN+rVV10": -0.68, "optB88-vdW": -0.58, "RPBE": 0.39}, {"member": "O*, 12 in the cell, or 10.7 a nm²", "note": "Its own record lists doubts. ", "rev-vdW-DF2": -0.62, "r²SCAN+rVV10": -0.71, "optB88-vdW": -0.58, "RPBE": 0.68}, {"member": "Si*, 12 in the cell, or 10.7 a nm²", "rev-vdW-DF2": -0.23, "r²SCAN+rVV10": -0.29, "optB88-vdW": -0.23, "RPBE": 0.49}]}]}